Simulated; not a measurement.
{"formula": "CsPF6", "space_group": "R-3m", "property": "spin–orbit splittings at the band edges", "method": {"name": "r²SCAN with spin–orbit coupling", "program": "dft", "known_error": "In our tests on 11 semiconductors with no atom heavier than tellurium, r²SCAN's split-off energies were typically 5% under the measured ones (in Carrier and Wei, arXiv:cond-mat/0403409), while its gaps are usually too narrow, and its spin splittings have had only one test against measurement (Sakano et al., arXiv:1205.3005)."}, "notes": ["The bands, and so the gap, were made self-consistent with spin–orbit coupling, with no atom moved.", "The crystal has an inversion, which with time reversal keeps every level twofold, so no band's spins are split.", "Coordinates of k are in the reciprocal axes of the conventional cell.", "The remaining notes are on the crystal's structure and ground state.", "The gap of a halide in r²SCAN is typically 25 to 35% too narrow, by our tests."], "values": {"r²SCAN_gap_without_the_coupling_eV": 8.53, "r²SCAN_gap_with_the_coupling_eV": 8.51, "valence_top_at": "zone-boundary point k = (0, 0, 1.5)", "conduction_bottom_at": "Γ", "valence_spin_splitting_meV": 0, "valence_spin_splitting_coefficient_α_eV_Å": 0, "conduction_spin_splitting_meV": 0, "conduction_spin_splitting_coefficient_α_eV_Å": 0}, "structure": {"cell": {"a": 5.619, "c": 14.787}, "sites": [["Cs", "3a", 0, 0, 0], ["P", "3b", 0, 0, 0.5], ["F", "18h", 0.1359, 0.8641, 0.4369]], "relaxed_in": "r²SCAN", "starting_structure": "a calculated one from the Materials Project"}, "ground_state": {"method": "r²SCAN", "program": "dft", "energy_above_hull_meV_per_atom": 0, "magnetic_order": "none"}, "notes_on_the_results": {"notes": ["Without the coupling, the valence edge at the zone-boundary point k = (0, 0, 1.5) has three levels within 145 meV. With it, the second pair of levels there lies 34 meV lower than the first, and the third 166 meV lower. The closest fit to one threefold level has a split-off energy of 54 meV. That doesn't count as a value, since unrelated levels can fit an energy so far under their spread by chance.", "Without the coupling, the conduction edge isn't a threefold level that lies clear of the other bands, so it gets no split-off energy."]}, "run_times": {"this_property": ["r²SCAN+SOC single point with band energies (8 atoms, 4×4×4 k-mesh, with a search for the band edges over many further k-points): 3 s on 16 vCPUs (AMD EPYC)."]}}